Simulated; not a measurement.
{"formula": "Tl5SbSe4", "space_group": "C2/m", "property": "refractive index and optical absorption", "method": {"name": "r²SCAN+rVV10 by independent particles, moved to HSE06's gap, without excitons, local fields, phonons or spin–orbit coupling", "program": "dft", "known_error": "In our tests on 54 crystals with direct gaps over 1.2 eV, it missed the refractive index measured below the gap by 3% on average, while Abbe numbers were about a quarter too high, and absorption near the edge was often only half the measured."}, "notes": ["If p, d or f levels of Tl and Sb form a band edge, spin–orbit coupling mixes them, which can brighten a weak or forbidden transition, though not one that parity forbids, and can shrink the spread between polarisations.", "Coordinates of k are in the reciprocal axes of the conventional cell.", "The remaining notes are on the crystal's structure and ground state.", "The ground state's two gaps alone don't show whether spin–orbit coupling has inverted the bands.", "With spin–orbit coupling a gap in r²SCAN+rVV10 is usually too narrow, unless the bands are inverted, so it needn't be nearer the real one than the gap without."], "caution": "Some of these results are doubtful; see the notes after them.", "structure": {"cell": {"a": 18.423, "b": 4.259, "c": 8.379, "beta": 113.84}, "sites": [["Tl", "2a", 0, 0, 0], ["Tl", "4i", 0.2951, 0, 0.1849], ["Tl", "4i", 0.3484, 0, 0.7226], ["Sb", "2c", 0, 0, 0.5], ["Se", "4i", 0.1607, 0, 0.5335], ["Se", "4i", 0.4635, 0, 0.2439]], "relaxed_in": "r²SCAN+rVV10", "starting_structure": "a calculated one from the Alexandria database"}, "values": {"refractive_index_at_long_wavelengths": 4.01, "electronic_permittivity": 16.1, "refractive_index_at_589_nm": 5.03, "refractive_index_at_589_nm_by_polarisation": {"nearly perpendicular to the bc plane": 4.19, "along b": 5.43, "at 4° from c": 5.37}, "birefringence_at_long_wavelengths": 0.058, "birefringence_at_589_nm": 1.239, "abbe_number": null, "onset_of_direct_absorption_at_1_per_μm_eV": 0.61, "onset_above_band_gap_eV": 0.16, "onset_of_direct_absorption_at_10_per_μm_eV": 1.56, "direct_absorption_at_589_nm_per_μm": 33, "efficiency_of_an_ideal_solar_cell_0.5_μm_thick_by_direct_absorption_percent": 10.8}, "ground_state": {"method": "r²SCAN+rVV10", "program": "dft", "energy_above_hull_meV_per_atom": 34, "magnetic_order": "none"}, "notes_on_the_results": {"notes": ["Every transition is moved up by 0.18 eV, which makes the least direct gap 0.50 eV, as in HSE06. The band gap in HSE06 is 0.46 eV, and without phonons nothing is absorbed between the two.", "The transition across r²SCAN+rVV10's least direct gap, at the zone-boundary point k = (0.5, 0.5, 0), is weak: its Kane energy 2|p|²/m is 0.54 eV, as a mean over polarisations. The first transition at that point whose mean Kane energy is 1 eV or more lies 1.15 eV higher.", "Some polarisation reaches 1 per μm at 0.54 eV, and at 1.35 eV all of them do, a spread of 0.82 eV. The first polarisation lies at 46° from a and the last along b, 90° apart. In between, the strongest absorption falls back to 1.8 per μm, at 0.87 eV.", "Up to 7 eV, the mean ε₂, smoothed by 0.1 eV, has a peak of 25 at 2.8 eV.", "Light of 589 nm lies above the direct gap, so the index there is the real part of a complex one, which we haven't tested and which can change fast with the wavelength. The mean index doesn't rise from 656 nm to 486, where it is 4.94 and 4.65, so it has no Abbe number.", "Sunlight (AM1.5G) offers 66.8 mA/cm² above the band gap of 0.46 eV, of which a film 500 nm thick on a mirror, with no reflection at its front, absorbs 58.2. With only the radiative loss of a perfect absorber with that gap, a film's efficiency would be 10.8%.", "Spin–orbit coupling, which is left out, narrows the least direct gap by 0.12 eV, and may move the onsets by as much.", "Spin–orbit coupling may invert these bands, which would make this spectrum's edge false.", "The onsets share the error of HSE06's gap. In our tests on 27 semiconductors to which it gave under 1 eV, HSE06 missed the measured gap by 0.2 eV on average.", "The remaining notes are on the crystal's structure and ground state.", "In r²SCAN+rVV10, a gap as narrow as this crystal's is often half the real one, or less."]}, "run_times": {"this_property": ["HSE06 single point with band energies, 2 runs (10 atoms, 80 k-points): 26 s (bands at 5 k-points) and 37 s (bands at 8 k-points) on 32 vCPUs (Intel Xeon).", "r²SCAN+rVV10 single point with independent-particle optics (10 atoms, 135 k-points, 125 bands, k·p interpolation between the k-points): 15 s on 16 vCPUs (AMD EPYC).", "r²SCAN+rVV10 single point with independent-particle optics (10 atoms, 135 k-points, 1 k-point for the optics, 14 empty bands): 19 s on 16 vCPUs (Intel Xeon).", "Together these used 43 vCPU-minutes."]}}